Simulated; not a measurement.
{"formula": "Li5(PO4)F2", "space_group": "Amm2", "property": "refractive index and optical absorption", "method": {"name": "r²SCAN by independent particles, moved to HSE06's gap, without excitons, local fields, phonons or spin–orbit coupling", "program": "dft", "known_error": "In our tests on 54 crystals with direct gaps over 1.2 eV, it missed the refractive index measured below the gap by 3% on average, while Abbe numbers were about a quarter too high, and absorption near the edge was often only half the measured."}, "notes": ["The onsets share the error of HSE06's gap. In our tests on 19 crystals other than halides to which it gave over 6 eV, HSE06 missed the measured gap, mostly an edge of absorption, by 0.65 eV on average, and was usually too narrow.", "The remaining notes are on the crystal's structure and ground state.", "The gap in r²SCAN is typically 20 to 30% too narrow, by our tests."], "structure": {"cell": {"a": 5.657, "b": 8.167, "c": 4.704}, "sites": [["Li", "2a", 0, 0, 0], ["Li", "8f", 0.2507, 0.1857, 0.4984], ["P", "2b", 0.5, 0, 0.03], ["O", "4c", 0.2793, 0, 0.2247], ["O", "4e", 0.5, 0.154, 0.8393], ["F", "4d", 0, 0.1802, 0.7633]], "relaxed_in": "r²SCAN", "starting_structure": "a calculated one from the Alexandria database"}, "values": {"refractive_index_at_long_wavelengths": 1.51, "electronic_permittivity": 2.29, "refractive_index_at_589_nm": 1.52, "refractive_index_at_589_nm_by_polarisation": {"along a": 1.52, "along b": 1.53, "along c": 1.52}, "birefringence_at_long_wavelengths": 0.011, "birefringence_at_589_nm": 0.011, "abbe_number": 93, "onset_of_direct_absorption_at_1_per_μm_eV": 9.26, "onset_above_band_gap_eV": 0.98, "onset_of_direct_absorption_at_10_per_μm_eV": 9.73, "direct_absorption_at_589_nm_per_μm": 0, "efficiency_of_an_ideal_solar_cell_0.5_μm_thick_by_direct_absorption_percent": 0.0}, "ground_state": {"method": "r²SCAN", "program": "dft", "energy_above_hull_meV_per_atom": 46, "magnetic_order": "none"}, "notes_on_the_results": {"notes": ["Every transition is moved up by 1.18 eV, which makes the least direct gap 8.73 eV, as in HSE06. The band gap in HSE06 is 8.29 eV, and without phonons nothing is absorbed between the two.", "The transition across r²SCAN's least direct gap, at Γ, is forbidden or nearly so: its Kane energy 2|p|²/m is under 0.01 eV. The first transition at that point whose mean Kane energy is 1 eV or more lies 0.77 eV higher.", "Direct absorption that is under 1 per μm, but can still matter in a thick piece, begins at the least direct gap of 8.73 eV.", "Some polarisation reaches 1 per μm at 9.25 eV, and at 9.49 eV all of them do, a spread of 0.24 eV. By axis, it is first reached at 9.49 eV along a, 9.25 eV along b and 9.26 eV along c.", "Up to 16 eV, the mean ε₂, smoothed by 0.1 eV, has peaks of 3.0 at 12.3 eV, 2.7 at 13.9 eV and 2.7 at 15.4 eV."]}, "run_times": {"this_property": ["HSE06 single point with band energies (12 atoms, 48 k-points, bands at 2 k-points): 11 s on 16 vCPUs (Intel Xeon).", "r²SCAN single point with independent-particle optics (12 atoms, 144 k-points, 36-point k-mesh for the optics, 63 bands, k·p interpolation between the k-points): 50 s on 4 vCPUs (Intel Xeon).", "r²SCAN single point with independent-particle optics (12 atoms, 144 k-points, 1 k-point for the optics, 24 empty bands): 23 s on 4 vCPUs (Intel Xeon).", "Together these used 7.8 vCPU-minutes."]}}